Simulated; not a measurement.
{"formula": "(NH4)2S2O8", "space_group": "P2_1/c", "property": "effective masses", "method": {"name": "r²SCAN+rVV10 without spin–orbit coupling or phonons, as the bare bands' conductivity masses, averaged over each edge's carriers at 300 K", "program": "The DFT code and BoltzTraP2 26.3.1"}, "notes": ["A carrier's mass is the harmonic mean over directions.", "The distance to the next band is the least at one k-point, among the states within 0.1 eV of the edge.", "A density-of-states mass gives the effective density of states at 300 K, and can lie under the conductivity mass where a band isn't parabolic.", "Values are capped at 50 mₑ. A heavier mass is only rough, and the interpolation's noise can make it far too light.", "Coordinates of k are in the reciprocal axes of the conventional cell.", "The remaining notes are on the crystal's structure and ground state.", "In a crystal of molecules, the gap in r²SCAN+rVV10 was typically 35 to 45% narrower than by G₀W₀ in our tests."], "caution": "Some of these results are doubtful; see the notes after them.", "values": {"electron_mass_mₑ": 35, "electron_masses_by_direction_mₑ": {"at 6° from a": 14, "along b": "over 50", "at 6° from the normal to the ab plane": "over 50"}, "electron_density_of_states_mass_mₑ": 24, "effective_density_of_conduction_states_at_300_K_per_cm3": 3e+21, "conduction_bottom_at": "near k = (0.4, 0, −0.4)", "distance_to_the_next_conduction_band_eV": 0.0, "hole_mass_mₑ": 36, "hole_masses_by_direction_mₑ": {"along [10−1]": 28, "along b": 37, "at 21° from the normal to the bc plane": 50}, "hole_density_of_states_mass_mₑ": 24, "effective_density_of_valence_states_at_300_K_per_cm3": 2.9e+21, "valence_top_at": "near k = (0.16, 0, −0.07)", "distance_to_the_next_valence_band_eV": 0.0}, "structure": {"cell": {"a": 6.157, "b": 7.791, "c": 9.379, "beta": 126.75}, "sites": [["N", "4e", 0.0678, 0.1121, 0.3403], ["H", "4e", 0.0459, 0.7085, 0.2476], ["H", "4e", 0.0582, 0.5159, 0.1739], ["H", "4e", 0.1939, 0.0627, 0.3133], ["H", "4e", 0.1774, 0.1569, 0.4686], ["S", "4e", 0.4253, 0.6503, 0.6388], ["O", "4e", 0.2404, 0.5921, 0.6747], ["O", "4e", 0.291, 0.1602, 0.7073], ["O", "4e", 0.3369, 0.7045, 0.0203], ["O", "4e", 0.4087, 0.0193, 0.0253]], "relaxed_in": "r²SCAN+rVV10", "starting_structure": "a measured one from the Crystallography Open Database"}, "ground_state": {"method": "r²SCAN+rVV10", "program": "dft", "energy_above_hull_meV_per_atom": 126, "magnetic_order": "none"}, "notes_on_the_results": {"notes": ["Electrons, whose edge lies at a point near k = (0.4, 0, −0.4): 13.6 mₑ at 6° from a, 150 along b and 160 at 6° from the normal to the ab plane, with a harmonic mean of 34.8. Their density-of-states mass, with all bands and valleys, is 24.3 mₑ. At the edge's own wavevector, the next band lies 0.03 eV higher. Among the states within 0.1 eV of the edge, that vertical distance falls to zero.", "HSE06 puts the valence top at zone-boundary point k = (0.5, 0, 0), so the holes' masses may differ from these."], "on_the_method": {"known_error": "We have no test on crystals of molecules or on bands as narrow as its electrons' and holes', whose masses depend strongly on the functional, and whose real carriers often hop as small polarons."}}, "run_times": {"this_property": ["r²SCAN+rVV10 single point with band energies, 5 runs (40 atoms, 36 k-points): from 6 s (bands at 2 k-points) to 59 s (bands at 320 k-points) on 16 vCPUs, summing to 2.2 min.", "BoltzTraP2, band interpolation and Boltzmann transport (40 atoms, 8 bands, 180 irreducible k-points): 4 s on 4 vCPUs (AMD EPYC).", "Together these used 35 vCPU-minutes."]}}